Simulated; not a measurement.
{"formula": "H2S", "space_group": "Pbcm", "property": "lattice thermal conductivity", "of": {"temperature_K": 300}, "method": {"name": "the phonons' Boltzmann equation with three-phonon, four-phonon and isotope scattering, and wave-like tunnelling between branches, on forces from r²SCAN+rVV10", "program": "The DFT code, phono3py 4.13 and FourPhonon 1.3, with our own scripts for the force constants", "known_error": "In our tests near 300 K, some in PBEsol, crystals that were too anharmonic for this method or had imaginary modes came out at 0.3 to 4 times the measured value."}, "notes": ["An element's sites are numbered in the order in which the structure lists them.", "Wavevectors q are in the reciprocal axes of the conventional cell.", "The remaining notes are on the crystal's structure and ground state.", "In a crystal of molecules, the gap in r²SCAN+rVV10 was typically 35 to 45% narrower than by G₀W₀ in our tests."], "caution": "Some of these results are doubtful; see the notes after them.", "values": {"conductivity_W_per_m_K": null}, "structure": {"cell": {"a": 4.008, "b": 12.934, "c": 6.495}, "sites": [["H", "4d", 0.1852, 0.2209, 0.25], ["H", "4d", 0.2025, 0.0677, 0.25], ["H", "8e", 0.3177, 0.6237, 0.598], ["S", "4d", 0.0363, 0.6416, 0.25], ["S", "4d", 0.4591, 0.3953, 0.25]], "relaxed_in": "r²SCAN+rVV10", "starting_structure": "a calculated one from the Materials Project"}, "ground_state": {"method": "r²SCAN+rVV10", "program": "dft", "energy_above_hull_meV_per_atom": 0, "magnetic_order": "none"}, "notes_on_the_results": {"notes": ["The conductivity isn't settled, since the calculation gives its phonons a mean width of 54.3% of their frequencies, counting none as over 100%, which is too wide for the method, whose limit is 8%. That width may be the method's error, since the crystal has stiff bonds, with phonons up to 2570 cm⁻¹, and where such bonds swing, as in a molecular ion, this method can overstate four-phonon scattering. Without four-phonon scattering, whose calculated rates are unsure once they are so high, the mean width would be 6.5%. The fitted force constants give no imaginary phonon.", "Much of the heat would pass by tunnelling between modes, which this method overestimates in a crystal of weakly bound layers, chains or molecules. The solution itself came to 3.80 W/(m K), as a mean over directions. That and the figures below may be far off, and count as no values. In our tests, crystals that were too anharmonic mostly came out at 0.4 to 0.9 times their measured conductivities, but CuI at 4 times. The force constants were fitted to the forces in 58 randomly displaced supercells, with Born charges found by perturbation theory with r²SCAN.", "By direction, the solution came to 4.66 W/(m K) along a, 3.26 along b and 3.48 along c. The lowest isn't settled, since much of it is tunnelling between modes, which this method overestimates across weakly bound layers or chains. The middle principal value, 3.48, may be too high, since 94% of it is tunnelling between modes, which this method overestimates across weakly bound chains or molecules.", "The heat capacity is 1.78 MJ/(m³ K). In displacements as large as classical thermal motion's, the cubic forces are 23% of the harmonic ones. The strongest bonds set that figure, which says little of a loosely held atom. Over all the modes, most of which carry little heat, the phonons' widths are on average 54.3% of their frequencies, and would be 6.5% without four-phonon scattering. Four-phonon collisions make 60% of the scattering of those that carry the heat.", "Half of the heat is carried by phonons below 42 cm⁻¹, and nine tenths below 94, in a spectrum that reaches 2570 and whose widest gap runs from 1219 to 2504. Half is carried by free paths of over 1.4 nm, in modes that hold 2.3% of the heat capacity. Half is carried by phonons that are faster than 1.9 km/s, and half by those that live longer than 0.67 ps. These medians follow whichever modes still carry the heat, so more scattering can raise them.", "By frequency, in steps of 20 cm⁻¹ from zero, the shares of the heat are 10, 36, 22, 16, 7 and 4%, with 4% above 120. By branch, counted from the lowest at each wavevector, the first 6 carry 17, 15, 17, 6, 6 and 7%, and the other 66 together 32%.", "These are the 8 modes with the largest shares of the heat on this mesh of 273 wavevectors, each with its number of equivalent wavevectors, its frequency, speed and lifetime, and their joint share: branch 2 at q = (0, 1/3, 1/7), ×4, 27 cm⁻¹, 3.3 km/s, 1.6 ps, 2.7%; branch 3 at q = (1/13, 0, 0), ×2, 22 cm⁻¹, 3.4 km/s, 3.4 ps, 2.5%; branch 3 at q = (0, 0, 1/7), ×2, 26 cm⁻¹, 3.5 km/s, 2.2 ps, 2.1%; branch 1 at q = (1/13, 1/3, 1/7), ×8, 22 cm⁻¹, 1.9 km/s, 2.2 ps, 2.0%; branch 1 at q = (1/13, 1/3, 0), ×4, 14 cm⁻¹, 1.9 km/s, 3.4 ps, 1.8%; branch 2 at q = (1/13, 1/3, 1/7), ×8, 31 cm⁻¹, 2.4 km/s, 1.5 ps, 1.6%; branch 3 at q = (0, 1/3, 1/7), ×4, 30 cm⁻¹, 3.0 km/s, 1.8 ps, 1.6%; branch 3 at q = (1/13, 1/3, 1/7), ×8, 32 cm⁻¹, 2.2 km/s, 1.2 ps, 1.6%. The modes nearest Γ also stand for the longer waves that the mesh misses, so their shares, and those of the lowest frequencies, depend on the mesh. The four-phonon rates are sampled at random, so the lifetime and share of a mode that is scattered mostly that way can be far off.", "It would be 15% higher without four-phonon scattering, the same with one isotope of each element, and the same by relaxation times, which treat every collision as resisting the flow. Tunnelling between modes gives 95% of it, or 3.6 W/(m K), which is left out of the shares of the heat above. In grains of 100 nm, whose walls scatter every phonon, it is 3.79 W/(m K), or 100% as much. That includes 3.6 W/(m K) of tunnelling, which was calculated again with the walls' scattering added to the modes' widths. Of the heat in those grains, tunnelling aside, half is carried below 43 cm⁻¹ and nine tenths below 95, and the lowest three branches carry 48%. Tunnelling isn't calculated again for the mean values without four-phonon scattering and with one isotope of each element, but is held at 3.6 W/(m K).", "By the fitted force constants, the lowest optical mode at Γ is 22 cm⁻¹, moving the atoms mostly along c, with 94% of its kinetic energy on S (49% on S1 and 45% on S2); and the lowest mode of the waves that double the cell, at q = (0, 1/2, 0), is 10 cm⁻¹, moving the atoms mostly along c, with 94% of its kinetic energy on S (47% on S1 and 47% on S2). Under 40 cm⁻¹ the fit can be off by tens of cm⁻¹, and can hide a weak instability. A mode can be low because its atoms are heavy, so these shares needn't show which atom is held most loosely.", "At 300 K its phonons are strongly damped. Heat then also shifts their frequencies, which is left out, and can change the value by a third or more. The widths and the four-phonon share may be too high, and the conductivity too low, since the crystal has stiff bonds, with phonons up to 2570 cm⁻¹, and where such bonds swing, as in a molecular ion, this method can overstate four-phonon scattering. Hydrogen's zero-point motion is large, and its effect on the force constants is left out. In our test, r²SCAN gave LiH 1.5 times its measured conductivity, and NaH 3 times a pressed pellet's.", "In its harmonic spectrum, by frozen waves, a mode at Γ or on the zone's boundary is too soft, beside the calculation's noise, to be sure of its frequency or that it's real."]}, "run_times": {"this_property": ["Drawing of randomly displaced supercells: 2 s on 4 vCPUs (Intel Xeon).", "r²SCAN+rVV10 single point, 62 runs: from 5 s (72 atoms, 8 k-points) to 17 s (120 atoms, 2×2×2 k-mesh) on 16 vCPUs, summing to 10 min.", "r²SCAN DFPT permittivity and Born charges with their ground state (24 atoms, 30 k-points, further k-points of its own for the field's response): 12 s on 16 vCPUs (Intel Xeon).", "phono3py and FourPhonon, phonon Boltzmann transport with three-phonon scattering and randomly sampled four-phonon processes, after a fit of force constants to given forces (24 atoms, 273 three-phonon q-points): 3.8 min on 16 vCPUs (AMD EPYC).", "Together these used 3.9 vCPU-hours."]}}